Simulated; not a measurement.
{"formula": "TiNiIr2", "space_group": "P4/mmm", "property": "plasma frequency and Fermi velocity", "method": {"name": "r²SCAN", "program": "The DFT code and BoltzTraP2 26.3.1", "known_error": "In our tests on 28 metals, its plasma frequencies missed the measured ones by 13% in the median and were mostly too high, most of all in the magnets Fe and FeSn, at 1.7 and 2.6 times the measured."}, "notes": ["BoltzTraP2 interpolated the bands from 343 irreducible k-points. The sums over the Fermi surface are at 300 K, without spin–orbit coupling. The plasma frequency is Drude's, unscreened. All electrons are taken to have one mean free path λ, which isn't calculated. Correlations that make electrons heavier are left out."], "values": {"plasma_frequency_eV": 5.23, "rms_fermi_velocity_1e5_m_per_s": 5.15, "resistivity_times_mean_free_path_1e-16_ohm_m2": 9.81, "lowest_plasma_frequency_eV": 4.35, "highest_plasma_frequency_eV": 5.62, "resistivity_times_mean_free_path_along_best_axis_1e-16_ohm_m2": 8.6, "resistivity_times_mean_free_path_along_worst_axis_1e-16_ohm_m2": 13.7}, "structure": {"cell": {"a": 3.843, "c": 3.625}, "sites": [["Ti", "1a", 0, 0, 0], ["Ni", "1c", 0.5, 0.5, 0], ["Ir", "2e", 0, 0.5, 0.5]], "relaxed_in": "r²SCAN", "starting_structure": "a calculated one from the Alexandria database"}, "ground_state": {"method": "r²SCAN", "program": "dft", "energy_above_hull_meV_per_atom": 4, "magnetic_order": "none"}, "notes_on_the_results": {"notes": ["The plasma frequency is 5.62 eV in the ab plane and 4.35 along c, with a root mean square of 5.23. On their own k-mesh, these sums have 0.53 states per eV and atom at the Fermi level.", "The resistivity times λ is 8.60 × 10⁻¹⁶ Ω m² in the ab plane and 13.7 along c, with a harmonic mean of 9.81."]}, "run_times": {"this_property": ["r²SCAN single point with band energies, 3 runs (4 atoms, 784 k-points): from 10 s (bands at 135 k-points) to 12 s (bands at 343 k-points) on 4 vCPUs (AMD EPYC), summing to 33 s.", "BoltzTraP2, band interpolation and Boltzmann transport, 2 runs (4 atoms, 6 bands): 9 s (135 irreducible k-points) and 9 s (343 irreducible k-points) on 4 vCPUs (Intel Xeon).", "Together these used 3.4 vCPU-minutes."]}}